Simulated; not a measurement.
{"formula": "InN", "space_group": "P6_3mc", "property": "relaxed structure and ground state", "method": {"name": "optB88-vdW", "program": "VASP 6.6.1", "in_general": "The crystal is relaxed with density functional theory in VASP, a plane-wave PAW code, using optB88-vdW, a nonlocal van der Waals functional, with spin. DFT starts from a learned potential's guess (PET-MAD or PET-OMat) where that lies near the starting structure, and from the starting structure too where the guess goes far. A few collinear magnetic orders are tried wherever a moment survives, and the relaxation keeps the starting symmetry unless such an order lowers it. All this is at 0 K, for perfectly ordered crystals, without zero-point energy, spin–orbit coupling or a Hubbard U. VASP gives the energies, forces and stresses, and our own optimiser moves the atoms and the cell, with the stress corrected for the finite cutoff."}, "values": {"volume_Å3_per_atom": 15.95, "density_g_per_cm3": 6.71, "formation_energy_eV_per_atom": -0.021, "band_gap_eV": 0.0, "magnetic_order": "none"}, "structure": {"cell": {"a": 3.57, "c": 5.78}, "sites": [["In", "2b", "1/3", "2/3", 0], ["N", "2b", "1/3", "2/3", 0.3782]], "relaxed_in": "optB88-vdW", "starting_structure": "a measured one from the Crystallography Open Database", "before_relaxation": {"space_group": "P6_3mc", "cell": {"a": 3.533, "c": 5.693}, "sites": [["In", "2b", "1/3", "2/3", 0], ["N", "2b", "1/3", "2/3", 0.375]]}}, "measured": ["Measured at an unlisted temperature: a = 3.533 Å and c = 5.693 Å (Juza and Hahn, Zeitschrift für anorganische und allgemeine Chemie, 1938; COD 1010169). Cells that old were often given in kX units, and so may be 0.2% too short. The relaxed volume is 3.7% larger. In the measured cell, the relaxed fractional coordinates put every atom within 0.01 Å of its measured place."], "notes_on_the_results": {"notes": ["Relaxed InN: space group P6_3mc, 4 atoms in the primitive cell, 15.95 Å³ per atom, 6.71 g/cm³", "Neighbours: In has 4 N (3 at 2.18 and 1 at 2.19 Å) [InN₄ tetrahedron]. N has 4 In (3 at 2.18 and 1 at 2.19 Å). The shortest In–In distance is 3.55 Å.", "Formation energy: −0.021 eV per atom, from tetragonal In (space group I4/mmm) and N₂ molecules.", "Magnetism: no moments survive from a start with parallel spins.", "Band gap (optB88-vdW): none, or under 0.05 eV, as the valence and conduction bands touch or nearly do. The density of states at the Fermi level, averaged over about 0.1 eV, is under 0.02 per eV per atom."]}, "run_times": {"this_calculation": ["VASP, optB88-vdW single point (4 atoms, 100 k-points, spin-polarised, light settings): 29 s on 16 vCPUs (AMD EPYC).", "The learned potential PET-OMat, finite-difference Hessian to precondition DFT's relaxation, 2 runs (4 atoms): 9 s each on 4 vCPUs (AMD EPYC).", "VASP, optB88-vdW relaxation, 2 runs (4 atoms, 3 steps): 64 s (405 k-points) and 77 s (2,025 k-points) on 16 vCPUs (AMD EPYC).", "VASP, optB88-vdW single point with band energies (4 atoms, 847 k-points, bands at 620 k-points): 88 s on 16 vCPUs (Intel Xeon).", "Together these used 70 vCPU-minutes."]}}